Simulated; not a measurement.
{"formula": "LaMgAg2In2", "space_group": "P-3m1", "property": "optical response and colour of a metal", "method": {"name": "r²SCAN", "program": "dft", "known_error": "In our tests on 21 metals, its reflectance near 633 nm missed the measured one by 4 percentage points in the median, but by 19 to 28 in copper, TiN and AuAl₂, and in an earlier test by 38 in VN."}, "notes": ["The spectrum is that of independent particles, without local fields or spin–orbit coupling. The free electrons' damping isn't calculated, but taken as 0.1 eV. The transitions between bands are smeared by 0.1 eV, and their lifetimes, which would smooth peaks and dips, are left out.", "A reflectance is a flat surface's at normal incidence, and the colour is that of its mirror reflection in daylight. They and ε are means over polarisations. The film is free-standing and has that mean ε, and the sunlight is AM1.5G. The sphere is far smaller than the wavelength, and a value for a range is a mean over photon energy.", "r²SCAN puts the filled d bands of Ag too high, so any transitions from them begin too low, in a true metal by some tenths of an eV. r²SCAN misplaces the f levels of La, so the transitions from or to them are unreliable.", "The lowest plasmon is taken as the first energy at which ε₁ rises through zero with an ε₂ under 2, or under 5 if that zero is sharp. The strongest peak of energy loss can lie far higher. Over 8 eV ε₁ often grazes zero, so the plasmon can be many eV wide, and another zero could have counted. Its energy hasn't been tested against measurement."], "structure": {"cell": {"a": 4.717, "c": 7.434}, "sites": [["La", "1a", 0, 0, 0], ["Mg", "1b", 0, 0, 0.5], ["Ag", "2d", "1/3", "2/3", 0.3233], ["In", "2d", "1/3", "2/3", 0.7294]], "relaxed_in": "r²SCAN", "starting_structure": "a calculated one from the Alexandria database"}, "values": {"unscreened_plasma_energy_of_free_electrons_eV": 4.73, "least_unscreened_plasma_energy_over_polarisations_eV": 4.27, "polarisation_of_plasmon_and_onset": "across c", "lowest_plasmon_eV": 11.09, "interband_onset_eV": null, "reflectance_percent": {"450 nm": 50, "550 nm": 51, "633 nm": 49, "650 nm": 49}, "permittivity_at_633_nm": {"ε1": 0.01, "ε2": 15}, "interband_ε2": {"0.5 eV": 59, "0.75 eV": 49, "1 eV": 25, "1.25 eV": 19, "1.5 eV": 14, "2 eV": 15, "3 eV": 11, "5 eV": 4.9}, "colour_CIELAB": {"L*": 77, "a*": -2, "b*": 1, "C*": 2}, "sunlight_absorbed_by_an_opaque_piece_percent": 40, "daylight_through_a_10_nm_film_percent": 29, "width_of_hyperbolic_range_eV": 0.0, "absorption_of_a_small_sphere_in_water_um2_per_um3": {"400 to 700 nm": 19, "700 to 1350 nm": 7.5}, "mean_interband_ε2_from_800_to_2500_nm": 31}, "ground_state": {"method": "r²SCAN", "program": "dft", "energy_above_hull_meV_per_atom": 50, "magnetic_order": "none"}, "notes_on_the_results": {"notes": ["The free electrons' plasma energy is 4.73 eV (4.9 across c and 4.3 along c). The plasmon is given for light polarised across c, where the crystal conducts best. That polarisation's ε₁ first rises through zero at 1.78 eV, but with an ε₂ of 13 that is too damped to count as a plasmon. The lowest zero that is sharp, or has little loss, is the plasmon at 11.09 eV.", "For light polarised across c, the ε₂ of the transitions between bands is already over 1 at 0.3 eV, the lowest energy that is looked at, so no onset is given. A clear window, in which it stays under 1 just above the plasmon, is looked for only where the plasmon lies under 5 eV.", "At 633 nm, by axis, ε is 1.4 + 15i across c and −2.7 + 14i along c. Depending on the polarisation, it reflects 48% across c and 52% along c, a contrast of 4 points.", "The absorption of a small sphere of it in water has no strong, clear peak between 0.5 and 5 eV, but rises to 94 μm² per μm³ by 5 eV. The sphere's plasmon needs ε₁ near −3.5 and a small ε₂.", "From 3.68 eV to 4.21 eV, ε₁ is negative for one polarisation and positive for another, and that is the widest of several such stretches. But to count as hyperbolic it has to be larger in size than ε₂ in both, and no such range is 0.05 eV wide. Within that stretch it comes nearest at 3.92 eV, where ε is −3.1 + 8.7i across c and 0.63 + 9.7i along c."]}, "run_times": {"this_property": ["r²SCAN single point with independent-particle optics (6 atoms, 450 k-points, 97 bands, k·p interpolation between the k-points): 53 s on 4 vCPUs (AMD EPYC)."]}}